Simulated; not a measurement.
{"formula": "Hf2MoRu", "space_group": "P4/mmm", "property": "relaxed structure and formation energy", "method": {"name": "r²SCAN", "program": "dft", "known_error": "On alloys and other crystals with few anions or none in our tests, it missed measured formation enthalpies by 0.05 eV per atom and volumes by 1.5% on average. Its competing phases and elements may have used any of our builds. Put on one zero, their energies agreed within 0.13 meV per atom in nine of ten, but about one magnetic run in fifty ended in another state."}, "notes": ["A learned potential took the relaxation's first steps, and DFT finished it. No distortion of lower symmetry was looked for, except any that an order of spins or orbitals brings, so the crystal may be unstable against one.", "The values with spin–orbit coupling rest on a further run, with no atom moved. All the others leave it out.", "The hull is built from a list of measured and predicted phases of these elements, in the same method. Most of those were relaxed by a learned potential and then loosely by DFT, which in a few left the potential's cell as it was.", "In our tests the cohesive energies of 22 transition metals missed by 0.4 eV per atom on average, and a compound carries its elements' errors in proportion.", "The states at the Fermi level are averaged over about 0.1 eV.", "The formation energy is relative to hcp Hf, bcc Mo and hcp Ru.", "Our list of phases has no other structure of this formula, so none was compared."], "structure": {"cell": {"a": 4.633, "c": 3.245}, "sites": [["Hf", "2e", 0, 0.5, 0.5], ["Mo", "1a", 0, 0, 0], ["Ru", "1c", 0.5, 0.5, 0]], "relaxed_in": "r²SCAN", "before_relaxation": {"source": "a calculated one from the Alexandria database", "space_group": "P4/mmm", "cell": {"a": 4.646, "c": 3.263}, "sites": [["Hf", "2e", 0, 0.5, 0.5], ["Mo", "1a", 0, 0, 0], ["Ru", "1c", 0.5, 0.5, 0]]}}, "values": {"formation_energy_eV_per_atom": -0.393, "energy_above_hull_meV_per_atom": 102, "cohesive_energy_eV_per_atom": 6.56, "band_gap_eV": 0.0, "states_at_fermi_level_per_eV_per_atom": 0.91, "unenhanced_sommerfeld_coefficient_mJ_per_K2_per_mol_of_atoms": 2.15, "density_g_per_cm3": 13.21, "volume_Å3_per_atom": 17.41, "magnetic_order": "none", "formation_energy_with_spin_orbit_eV_per_atom": -0.401, "band_gap_with_spin_orbit_eV": 0.0, "states_at_fermi_level_with_spin_orbit_per_eV_per_atom": 0.92, "dimensions_of_bonding": 3, "is_polar": false, "nearest_neighbours_Å": {"Hf–Mo": 2.83, "Hf–Ru": 2.83}, "neighbours": {"Hf": "4 Mo at 2.83 Å, 4 Ru at 2.83 Å and 6 Hf (2 at 3.24 and 4 at 3.28 Å)", "Mo": "8 Hf at 2.83 Å, 2 Mo at 3.24 Å and 4 Ru at 3.28 Å", "Ru": "8 Hf at 2.83 Å, 2 Ru at 3.24 Å and 4 Mo at 3.28 Å"}, "lowest_mixture_of_other_formulas": [{"formula": "HfRu", "space_group": "Pm-3m", "share_of_atoms": 0.5, "formation_energy_eV_per_atom": -0.864, "structure_is_from": "the Materials Project"}, {"formula": "HfMo2", "space_group": "Fd-3m", "share_of_atoms": 0.375, "formation_energy_eV_per_atom": -0.166, "structure_is_from": "the Materials Project"}, {"formula": "Hf", "share_of_atoms": 0.125}], "energy_above_that_mixture_meV_per_atom": 102}, "notes_on_the_results": {"notes": ["No lower state came from starting with parallel or opposed spins. The first, coarse run had moments, which died in the relaxation."]}, "run_times": {"relaxation_and_ground_state": ["The learned potential PET-MAD, first guess at the structure, which DFT may not use (4 atoms): 21 s on 4 vCPUs (Intel Xeon).", "r²SCAN single point, 15 runs: from 4 s (4 atoms, 448 k-points, light settings) to 14 s (8 atoms, 224 k-points, spin-polarised, light settings) on 4 vCPUs (AMD EPYC), summing to 2.1 min.", "r²SCAN relaxation, 2 runs (4 atoms, 512 k-points, spin-polarised, 4 steps): 11 s each on 4 vCPUs (AMD EPYC).", "r²SCAN relaxation (4 atoms, 2,800 k-points, 4 steps): 6 s on 16 vCPUs (AMD EPYC).", "r²SCAN single point with band energies (4 atoms, 576 k-points, bands at 282 k-points): 17 s on 4 vCPUs (Intel Xeon).", "r²SCAN single point with density of states (4 atoms, 2,000 k-points): 20 s on 4 vCPUs (Intel Xeon).", "r²SCAN+SOC single point with density of states (4 atoms, 2,000 k-points): 11 s on 16 vCPUs (AMD EPYC).", "Together these used 18 vCPU-minutes."]}}